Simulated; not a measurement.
{"formula": "Ba2ScSnO6", "space_group": "Fm-3m", "property": "magnetic moments under pressure", "method": {"name": "r²SCAN, from cells of slightly less and more volume with the shape and atoms relaxed, at 0 K", "program": "dft", "known_error": "In our tests of r²SCAN on three strongly magnetic metals, the net moment's fall with pressure was within 12% of the measured one in two of them, but three times too small in YFe₂, and in 29 crystals whose d ln m/d ln V was 1 or more, another meta-GGA found no magnetic order in half, and typically differed by a factor of two in the rest."}, "notes": ["The values leave out spin–orbit coupling.", "The remaining notes are on the crystal's structure and ground state.", "r²SCAN can give a metal moments that are too large, or that the real one lacks, and can choose the wrong order."], "caution": "The crystal's structure or ground state is in some doubt; see the notes after the results.", "values": {"log_moment_slope_with_log_volume": 0.28, "hydrostatic_bulk_modulus_GPa": 141}, "structure": {"cell": {"a": 8.316}, "sites": [["Ba", "8c", 0.25, 0.25, 0.25], ["Sc", "4a", 0, 0, 0], ["Sn", "4b", 0.5, 0.5, 0.5], ["O", "24e", 0.2522, 0, 0]], "relaxed_in": "r²SCAN", "starting_structure": "a calculated one from the Alexandria database"}, "ground_state": {"method": "r²SCAN", "program": "dft", "energy_above_hull_meV_per_atom": 24, "magnetic_order": "ferromagnetic"}, "notes_on_the_results": {"notes": ["With 2% less and more volume (steps of 0.02 in ln V), and the shape and atoms relaxed, in the same magnetic order, the pressure changes by +2.95 and −2.70 GPa, which is a bulk modulus of 141 GPa.", "The integral of the spin density's size, which is 0.12 μB per atom, changes by −0.56% when squeezed and by +0.57% when stretched, so d ln m/d ln V is 0.28. The net moment doesn't change.", "The remaining notes are on the crystal's structure and ground state.", "The crystal's carriers and moments are those of holes in its anions' p bands. A functional without exact exchange spreads such holes too far, and so can a hybrid on the same symmetric structure. A real crystal would probably trap them, on single anions or in bonds between two, and not be a magnetic metal."]}, "run_times": {"this_property": ["r²SCAN relaxation in a fixed cell, 3 runs (10 atoms, 9×9×9 k-mesh, spin-polarised): from 9 s (2 steps) to 10 s (3 steps) on 16 vCPUs (AMD EPYC), summing to 29 s."]}}